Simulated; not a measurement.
{"material": "amorphous Ge₀.₉Al₀.₁O₁.₉₅ on InAs", "family": "amorphous insulators on silicon, germanium and other cubic channels", "design": {"channel": "InAs", "host": "Ge", "guest": "Al", "share": 0.1, "nitrogen": 0}, "what": "one cell of amorphous Ge₀.₉Al₀.₁O₁.₉₅", "formula": "Al4Ge35O76", "method": "Quenched from the melt with the learned potential PET-MAD, which also gave the vibrations, and relaxed with its cell in r²SCAN (our DFT code). The gap with vibrations is from one snapshot, so its difference from the gap at rest is noisy. A gap is at Γ. It passes over one filled level for every 20 anions, and up to as many empty ones that are spread over fewer than ten atoms. The optical permittivity is from r²SCAN in VASP.", "check_against_measurements": {"summary": "This method failed its check, against internal photoemission from one group on 12 channels and photoemission from seven groups on silicon. Between channels, a change in the insulator's conduction edge over the channel's valence edge was 0.68 eV off (root mean square), where 0.5 was allowed and predicting no change gives 0.70. A change of insulator was 0.69 eV off for electrons, against 0.64, and 0.87 for holes, against 0.92. Without silica, both were about twice as far off as predicting no change. Against internal photoemission, the conduction edges of insulators other than silica lay 0.5 eV too low on silicon, on average, and 0.5 eV too high on germanium. Barriers for holes were 0.7 eV too high on average, and Al₂O₃'s and HfO₂'s on silicon 0.9 to 2.3 eV too high. Nine of the alloy channels weren't compared, SiGe among them. The channel's gap, which the barrier for electrons subtracts, is unchecked, as are the density, the permittivity and the bonds.", "properties": {}}, "caveats": ["By our own rule, a cell is partly crystallised if its cations' strongest Bragg peak is over half a perfect crystal's. Glassy ones have 0.15 to 0.4 of it, and some lie between.", "The hybrid's gaps of these glasses can miss those of real films by about 2 eV either way. Silica's is 9.9 eV against a measured 8.9 (Afanas'ev and Stesmans, 2000)."], "quench_ps": 14.7, "partly_crystallised": false, "density_g_cm3": 3.441, "optical_permittivity_zz": 2.503, "gap_ev": {"r2scan": 3.554, "hse06": 4.738, "dielectric_dependent_pbe0": 7.079, "dielectric_dependent_pbe0_with_vibrations": 6.833}, "cations": {"Al": {"anions_around": 4.0, "median_bond_angstrom": 1.74}, "Ge": {"anions_around": 4.029, "median_bond_angstrom": 1.749}}, "largest_force_left_ev_angstrom": 0.036, "structure_from_learned_potential": {"lattice_angstrom": [[12.312, 0.0, 0.0], [0.0, 12.312, 0.0], [0.0, 0.0, 12.312]], "sites_fractional": [["O", 0.2906, 0.0529, 0.376], ["O", 0.8749, 0.0799, 0.7916], ["O", 0.4095, 0.0683, 0.6675], ["O", 0.6372, 0.2064, 0.0533], ["Ge", 0.8388, 0.2653, 0.5827], ["Ge", 0.4871, 0.8194, 0.4197], ["Ge", 0.7059, 0.2058, 0.3883], ["Ge", 0.433, 0.5059, 0.1703], ["O", 0.7661, 0.8713, 0.7795], ["O", 0.9616, 0.6729, 0.7742], ["O", 0.0479, 0.7184, 0.2262], ["Ge", 0.3099, 0.5536, 0.9427], ["O", 0.9664, 0.2765, 0.7905], ["O", 0.3879, 0.4558, 0.8712], ["Ge", 0.9242, 0.1049, 0.4131], ["Ge", 0.9572, 0.8295, 0.0247], ["Ge", 0.1829, 0.1899, 0.8972], ["O", 0.5989, 0.2727, 0.3215], ["O", 0.7553, 0.6084, 0.0486], ["Ge", 0.0573, 0.7717, 0.7513], ["O", 0.5404, 0.922, 0.7927], ["Ge", 0.7097, 0.3924, 0.77], ["O", 0.4834, 0.0393, 0.0337], ["Ge", 0.2601, 0.7954, 0.9408], ["O", 0.167, 0.3333, 0.873], ["O", 0.4068, 0.3104, 0.4658], ["Ge", 0.6575, 0.8947, 0.8688], ["O", 0.8088, 0.744, 0.3624], ["O", 0.8275, 0.8311, 0.0805], ["O", 0.9526, 0.3367, 0.5426], ["O", 0.2982, 0.0028, 0.1485], ["O", 0.0355, 0.5064, 0.1174], ["O", 0.9857, 0.8878, 0.7014], ["Ge", 0.3277, 0.396, 0.5499], ["O", 0.2052, 0.1325, 0.7682], ["O", 0.9147, 0.9659, 0.3741], ["O", 0.3123, 0.9226, 0.9327], ["O", 0.9532, 0.9147, 0.915], ["O", 0.2902, 0.1567, 0.9769], ["Ge", 0.4962, 0.3605, 0.3661], ["Ge", 0.3121, 0.9551, 0.2754], ["Ge", 0.1171, 0.8035, 0.5136], ["O", 0.423, 0.3864, 0.2467], ["Ge", 0.1401, 0.8121, 0.1724], ["O", 0.7852, 0.5076, 0.7589], ["O", 0.874, 0.1276, 0.5461], ["O", 0.3181, 0.5206, 0.4485], ["O", 0.2265, 0.7533, 0.0761], ["Ge", 0.1768, 0.0673, 0.458], ["O", 0.7274, 0.2933, 0.4964], ["Ge", 0.5864, 0.1038, 0.9708], ["Ge", 0.7412, 0.2942, 0.0145], ["O", 0.0633, 0.13, 0.3974], ["O", 0.7061, 0.5578, 0.2679], ["O", 0.0279, 0.4691, 0.7072], ["O", 0.548, 0.1515, 0.8379], ["O", 0.2269, 0.1563, 0.5546], ["O", 0.0721, 0.5491, 0.5003], ["Ge", 0.0412, 0.5773, 0.2377], ["Al", 0.9416, 0.6162, 0.458], ["O", 0.6402, 0.0641, 0.6431], ["Ge", 0.7177, 0.7455, 0.0587], ["O", 0.985, 0.6929, 0.0005], ["Ge", 0.0426, 0.566, 0.9891], ["O", 0.636, 0.7801, 0.949], ["O", 0.8355, 0.1805, 0.3281], ["O", 0.5554, 0.5089, 0.098], ["O", 0.857, 0.2173, 0.9897], ["Ge", 0.303, 0.1609, 0.6729], ["O", 0.4073, 0.7145, 0.4759], ["O", 0.0591, 0.1344, 0.9421], ["O", 0.1355, 0.9417, 0.5136], ["Ge", 0.9361, 0.1711, 0.8814], ["Ge", 0.8605, 0.8538, 0.4375], ["O", 0.5385, 0.9057, 0.5171], ["O", 0.3279, 0.5159, 0.078], ["Al", 0.0586, 0.4216, 0.5738], ["O", 0.1681, 0.5526, 0.9207], ["O", 0.42, 0.6141, 0.2641], ["O", 0.7661, 0.8953, 0.5341], ["O", 0.647, 0.7639, 0.1815], ["Ge", 0.532, 0.0532, 0.7364], ["Ge", 0.4367, 0.413, 0.7467], ["Ge", 0.6912, 0.6953, 0.2968], ["Al", 0.9014, 0.5649, 0.7054], ["Ge", 0.8897, 0.9396, 0.7923], ["Ge", 0.0438, 0.389, 0.8271], ["O", 0.9758, 0.7685, 0.4767], ["O", 0.771, 0.2797, 0.7066], ["O", 0.3589, 0.2974, 0.6824], ["O", 0.1426, 0.7461, 0.6393], ["Ge", 0.6937, 0.5111, 0.1322], ["O", 0.1408, 0.7908, 0.8628], ["O", 0.6903, 0.3692, 0.9077], ["Ge", 0.4447, 0.5964, 0.4038], ["O", 0.7589, 0.3864, 0.1223], ["O", 0.5733, 0.3967, 0.7241], ["O", 0.5843, 0.7137, 0.3886], ["O", 0.3882, 0.4919, 0.6387], ["O", 0.1901, 0.378, 0.5541], ["Al", 0.3441, 0.0313, 0.0197], ["O", 0.1665, 0.5325, 0.2921], ["O", 0.8724, 0.5832, 0.5702], ["O", 0.4344, 0.8865, 0.3081], ["O", 0.968, 0.4699, 0.9158], ["Ge", 0.1894, 0.5789, 0.4222], ["O", 0.0499, 0.8989, 0.1058], ["O", 0.5357, 0.4887, 0.4227], ["Ge", 0.6552, 0.9871, 0.5261], ["O", 0.6598, 0.0719, 0.4132], ["O", 0.9371, 0.5599, 0.329], ["O", 0.1988, 0.8689, 0.2868], ["O", 0.6922, 0.009, 0.9461], ["O", 0.348, 0.6859, 0.9059], ["O", 0.1926, 0.72, 0.4279]]}, "structure_after_r2scan": {"lattice_angstrom": [[12.111, 0.23, -0.06], [0.23, 12.119, -0.486], [-0.06, -0.486, 12.733]], "sites_fractional": [["O", 0.2961, 0.0408, 0.4148], ["O", 0.8593, 0.0702, 0.7885], ["O", 0.4301, 0.0764, 0.6448], ["O", 0.6522, 0.2124, 0.0359], ["Ge", 0.8372, 0.2696, 0.5817], ["Ge", 0.4909, 0.819, 0.4191], ["Ge", 0.7096, 0.1987, 0.3896], ["Ge", 0.4297, 0.4929, 0.1725], ["O", 0.7653, 0.8512, 0.7804], ["O", 0.9747, 0.6712, 0.7831], ["O", 0.0423, 0.7248, 0.2416], ["Ge", 0.3074, 0.5514, 0.9563], ["O", 0.9698, 0.2696, 0.7713], ["O", 0.3812, 0.4562, 0.8684], ["Ge", 0.9334, 0.1023, 0.4194], ["Ge", 0.9339, 0.8345, 0.0261], ["Ge", 0.1922, 0.1861, 0.9055], ["O", 0.6051, 0.2597, 0.3154], ["O", 0.7327, 0.6048, 0.0259], ["Ge", 0.0682, 0.7677, 0.7562], ["O", 0.5379, 0.9207, 0.7733], ["Ge", 0.7113, 0.4045, 0.7718], ["O", 0.4723, 0.0744, 0.0251], ["Ge", 0.2548, 0.7974, 0.9627], ["O", 0.1661, 0.326, 0.8719], ["O", 0.4169, 0.3065, 0.4601], ["Ge", 0.6469, 0.8846, 0.8568], ["O", 0.811, 0.7805, 0.3067], ["O", 0.7965, 0.8359, 0.0618], ["O", 0.9501, 0.338, 0.5414], ["O", 0.3323, 0.0422, 0.1908], ["O", 0.0216, 0.514, 0.1172], ["O", 0.9887, 0.8816, 0.7124], ["Ge", 0.3328, 0.3916, 0.5475], ["O", 0.2911, 0.1368, 0.8113], ["O", 0.9375, 0.9608, 0.3772], ["O", 0.3043, 0.9253, 0.9849], ["O", 0.9463, 0.9133, 0.9206], ["O", 0.2504, 0.1634, 0.0236], ["Ge", 0.4989, 0.352, 0.3592], ["Ge", 0.3116, 0.9645, 0.2917], ["Ge", 0.1102, 0.7977, 0.5219], ["O", 0.4228, 0.3753, 0.2442], ["Ge", 0.1177, 0.8202, 0.1799], ["O", 0.7911, 0.5155, 0.7615], ["O", 0.875, 0.1273, 0.5462], ["O", 0.3186, 0.5147, 0.447], ["O", 0.1988, 0.752, 0.0804], ["Ge", 0.1762, 0.0613, 0.487], ["O", 0.7235, 0.2945, 0.4969], ["Ge", 0.5824, 0.1121, 0.9599], ["Ge", 0.7537, 0.2976, 0.9978], ["O", 0.073, 0.1327, 0.4191], ["O", 0.7147, 0.574, 0.2446], ["O", 0.0373, 0.4629, 0.7072], ["O", 0.5531, 0.1547, 0.8303], ["O", 0.206, 0.1423, 0.6026], ["O", 0.0783, 0.5386, 0.4987], ["Ge", 0.0326, 0.5817, 0.2412], ["Al", 0.945, 0.6056, 0.4681], ["O", 0.6596, 0.0579, 0.6441], ["Ge", 0.6901, 0.7446, 0.0402], ["O", 0.9745, 0.6958, 0.0034], ["Ge", 0.0357, 0.5654, 0.9937], ["O", 0.612, 0.7753, 0.9298], ["O", 0.843, 0.1718, 0.3344], ["O", 0.5498, 0.4934, 0.0984], ["O", 0.8789, 0.2275, 0.9697], ["Ge", 0.3197, 0.1638, 0.6847], ["O", 0.4224, 0.7131, 0.4776], ["O", 0.0709, 0.1115, 0.8891], ["O", 0.1245, 0.9377, 0.5282], ["Ge", 0.9418, 0.1664, 0.8558], ["Ge", 0.8662, 0.8518, 0.4167], ["O", 0.5378, 0.9155, 0.5139], ["O", 0.323, 0.5024, 0.0812], ["Al", 0.0641, 0.4151, 0.5721], ["O", 0.1647, 0.5537, 0.9302], ["O", 0.4149, 0.6061, 0.2691], ["O", 0.772, 0.8875, 0.5163], ["O", 0.62, 0.7658, 0.161], ["Ge", 0.5441, 0.0529, 0.7257], ["Ge", 0.4336, 0.4251, 0.744], ["Ge", 0.6882, 0.7155, 0.2705], ["Al", 0.9077, 0.5668, 0.7096], ["Ge", 0.8834, 0.9288, 0.7986], ["Ge", 0.0444, 0.3835, 0.8198], ["O", 0.9693, 0.7596, 0.475], ["O", 0.7679, 0.286, 0.7013], ["O", 0.3674, 0.3025, 0.6752], ["O", 0.1407, 0.7349, 0.637], ["Ge", 0.6915, 0.5134, 0.1173], ["O", 0.1614, 0.7978, 0.8567], ["O", 0.6948, 0.3753, 0.9016], ["Ge", 0.44, 0.5879, 0.4026], ["O", 0.7724, 0.3925, 0.1066], ["O", 0.5737, 0.4226, 0.7278], ["O", 0.6024, 0.7297, 0.3781], ["O", 0.3807, 0.4977, 0.6389], ["O", 0.196, 0.3625, 0.544], ["Al", 0.3375, 0.0505, 0.0549], ["O", 0.1606, 0.5268, 0.2882], ["O", 0.8815, 0.5814, 0.5791], ["O", 0.4231, 0.8707, 0.3127], ["O", 0.9666, 0.4667, 0.9121], ["Ge", 0.1875, 0.5729, 0.4168], ["O", 0.016, 0.9025, 0.1219], ["O", 0.5415, 0.484, 0.4146], ["Ge", 0.6616, 0.9862, 0.521], ["O", 0.6641, 0.0667, 0.4139], ["O", 0.9342, 0.5655, 0.3355], ["O", 0.1872, 0.8939, 0.28], ["O", 0.6803, 0.0009, 0.9384], ["O", 0.3508, 0.684, 0.9363], ["O", 0.1909, 0.7173, 0.4295]]}, "run_times": ["r²SCAN and HSE06 on the channel's crystal in our DFT code (8 atoms): 52 s on 16 vCPUs (AMD EPYC).", "melt, quench and vibrations of the glass with PET-MAD, 6 runs (115 atoms): 907 to 3,920 s each on 4 vCPUs (AMD EPYC, Intel Xeon).", "r²SCAN relaxation of the glass in our DFT code, 6 runs (115 atoms): 128 to 476 s each on 16 vCPUs (AMD EPYC, Intel Xeon).", "levels of the glass in our DFT code, once with HSE06 and twice with dielectric-dependent PBE0, 6 runs (115 atoms): 392 to 1,211 s each on 16 vCPUs (AMD EPYC).", "melt and quench of the insulator on the channel with PET-MAD, 10 runs (271 atoms): 634 to 6,049 s each on 16 vCPUs (AMD EPYC, Intel Xeon).", "r²SCAN relaxation of the stack in our DFT code, 10 runs (271 atoms): 343 to 614 s each on 16 vCPUs (AMD EPYC, Intel Xeon)."]}